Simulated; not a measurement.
{"formula": "ZrMnCoSi2", "space_group": "I-4m2", "property": "optical response and colour of a metal", "method": {"name": "r²SCAN", "program": "dft", "known_error": "In our tests on 21 metals, its reflectance near 633 nm missed the measured one by 4 percentage points in the median, but by 19 to 28 in copper, TiN and AuAl₂, and in an earlier test by 38 in VN."}, "notes": ["The spectrum is that of independent particles, without local fields or spin–orbit coupling. The free electrons' damping isn't calculated, but taken as 0.1 eV. The transitions between bands are smeared by 0.1 eV, and their lifetimes, which would smooth peaks and dips, are left out.", "A reflectance is a flat surface's at normal incidence, and the colour is that of its mirror reflection in daylight. They and ε are means over polarisations. The film is free-standing and has that mean ε, and the sunlight is AM1.5G. The sphere is far smaller than the wavelength, and a value for a range is a mean over photon energy.", "These are the figures of the magnetic order that is given, and can change much with that order. The plasma energy and colour can be far off if the moments are false.", "The lowest plasmon is taken as the first energy at which ε₁ rises through zero with an ε₂ under 2, or under 5 if that zero is sharp. The strongest peak of energy loss can lie far higher. Over 8 eV ε₁ often grazes zero, so the plasmon can be many eV wide, and another zero could have counted. Its energy hasn't been tested against measurement.", "The remaining notes are on the crystal's structure and ground state.", "r²SCAN puts the magnetic metals Cr, Fe and Co too low in energy beside many of their compounds, so one that has been made can seem unstable, most of all where that element is among its competing phases.", "r²SCAN can give a metal moments that are too large, or that the real one lacks, and can choose the wrong order."], "structure": {"cell": {"a": 3.74, "c": 10.275}, "sites": [["Zr", "2a", 0, 0, 0], ["Mn", "2c", 0, 0.5, 0.25], ["Co", "2d", 0, 0.5, 0.75], ["Si", "4e", 0, 0, 0.3871]], "relaxed_in": "r²SCAN", "starting_structure": "a calculated one from the Open Quantum Materials Database"}, "values": {"unscreened_plasma_energy_of_free_electrons_eV": 3.63, "least_unscreened_plasma_energy_over_polarisations_eV": 3.5, "polarisation_of_plasmon_and_onset": "none, as they are those of the mean ε", "lowest_plasmon_eV": 18.8, "interband_onset_eV": null, "reflectance_percent": {"450 nm": 46, "550 nm": 52, "633 nm": 55, "650 nm": 56}, "permittivity_at_633_nm": {"ε1": 1.4, "ε2": 23}, "interband_ε2": {"0.5 eV": 38, "0.75 eV": 25, "1 eV": 23, "1.25 eV": 19, "1.5 eV": 23, "2 eV": 22, "3 eV": 13, "5 eV": 9.5}, "colour_CIELAB": {"L*": 77, "a*": 1, "b*": 6, "C*": 6}, "sunlight_absorbed_by_an_opaque_piece_percent": 47, "daylight_through_a_10_nm_film_percent": 24, "width_of_hyperbolic_range_eV": 0.0, "absorption_of_a_small_sphere_in_water_um2_per_um3": {"400 to 700 nm": 15, "700 to 1350 nm": 4.9}, "mean_interband_ε2_from_800_to_2500_nm": 24}, "ground_state": {"method": "r²SCAN", "program": "dft", "energy_above_hull_meV_per_atom": 41, "magnetic_order": "ferromagnetic"}, "notes_on_the_results": {"notes": ["The free electrons' plasma energy is 3.63 eV (3.5 across c and 3.9 along c). The mean ε₁ first rises through zero at 0.88 eV, but with an ε₂ of 26 that is too damped to count as a plasmon. The lowest zero that is sharp, or has little loss, is the plasmon at 18.80 eV.", "Up to 8 eV, the mean ε₂ of the transitions between bands has a local peak of 27 at 1.8 eV. It is already over 1 at 0.3 eV, the lowest energy that is looked at, so no onset is given. A clear window, in which it stays under 1 just above the plasmon, is looked for only where the plasmon lies under 5 eV.", "At 633 nm, by axis, ε is 3.8 + 23i across c and −3.5 + 22i along c. Depending on the polarisation, it reflects 54% across c and 58% along c, a contrast of 5 points by the unrounded values.", "The absorption of a small sphere of it in water has no strong, clear peak between 0.5 and 5 eV, but rises to 44 μm² per μm³ by 5 eV. The sphere's plasmon needs ε₁ near −3.5 and a small ε₂.", "From 1.78 eV to 2.76 eV, ε₁ is negative for one polarisation and positive for another, and that is the widest of several such stretches. But to count as hyperbolic it has to be larger in size than ε₂ in both, and no such range is 0.05 eV wide. Within that stretch it comes nearest at 1.97 eV, where ε is 3.8 + 23i across c and −3.6 + 22i along c."]}, "run_times": {"this_property": ["r²SCAN single point with independent-particle optics (5 atoms, 1,200 k-points, 300-point k-mesh for the optics, 67 bands, k·p interpolation between the k-points, spin-polarised): 78 s on 4 vCPUs (AMD EPYC)."]}}